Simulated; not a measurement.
{"material": "amorphous Lu₀.₉Zr₀.₁O₁.₅₅ on GaN", "family": "amorphous insulators on GaN and silicon carbide", "design": {"channel": "GaN", "host": "Lu", "guest": "Zr", "share": 0.1, "nitrogen": 0}, "what": "one cell of amorphous Lu₀.₉Zr₀.₁O₁.₅₅", "formula": "Lu36Zr4O62", "method": "Quenched from the melt with the learned potential PET-MAD, which also gave the vibrations, and relaxed with its cell in r²SCAN (our DFT code). The gap with vibrations is from one snapshot, so its difference from the gap at rest is noisy. A gap is at Γ. It passes over one filled level for every 20 anions, and up to as many empty ones that are spread over fewer than ten atoms. The optical permittivity is from r²SCAN in VASP.", "check_against_measurements": {"summary": "Barriers for holes were compared with 18 photoemission values from three groups, mostly of simple oxides on GaN. A change of insulator within one group's values was 0.63 eV off, against 1.03 eV for predicting no change, but among the metal oxides alone it was hardly better than predicting no change. Barriers for electrons failed the same check (1.6 eV off, no better than no change), and oxynitrides, the interface's own dipole and the other properties are unchecked.", "properties": {"barrier for holes": {"bar": "missed, with an error in a change of 0.63 eV, where 0.5 was allowed and predicting no change gives 1.03", "least_change_taken_as_resolved": "0.65 eV"}}, "failed": {"barrier for electrons": "an error in a change of 1.63 eV, against a bar of 0.50 and 1.60 for predicting no change"}}, "known_limit": "Against 12 measured cases on GaN and SiC, ten of this method's conduction edges were within about 0.8 eV, as often high as low. MgO's was about 3 eV too low, and that of an oxide of Al and Ti 1.5 eV too high. So a change in the barrier for electrons between insulators was no better than predicting none.", "caveats": ["By our own rule, a cell is partly crystallised if its cations' strongest Bragg peak is over half a perfect crystal's. Glassy ones have 0.15 to 0.4 of it, and some lie between.", "The hybrid's gaps of these glasses can miss those of real films by about 2 eV either way. Silica's is 9.9 eV against a measured 8.9 (Afanas'ev and Stesmans, 2000), and MgO's barriers on GaN are 2.3 eV for holes and 0.1 for electrons, against a measured 1.2 and 2.8 (Supardan and colleagues, 2019)."], "quench_ps": 14.7, "partly_crystallised": false, "density_g_cm3": 8.768, "optical_permittivity_zz": 3.709, "gap_ev": {"r2scan": 3.862, "hse06": 5.01, "dielectric_dependent_pbe0": 5.931, "dielectric_dependent_pbe0_with_vibrations": 5.784}, "cations": {"Lu": {"anions_around": 6.083, "median_bond_angstrom": 2.22}, "Zr": {"anions_around": 5.75, "median_bond_angstrom": 2.101}}, "largest_force_left_ev_angstrom": 0.045, "structure_from_learned_potential": {"lattice_angstrom": [[11.268, 0.0, 0.0], [0.0, 11.268, 0.0], [0.0, 0.0, 11.268]], "sites_fractional": [["O", 0.4254, 0.1437, 0.7549], ["Lu", 0.3985, 0.4807, 0.8017], ["Lu", 0.9037, 0.2388, 0.5261], ["Lu", 0.6824, 0.6562, 0.3654], ["O", 0.8125, 0.3101, 0.9238], ["O", 0.0499, 0.8948, 0.4921], ["O", 0.3176, 0.4597, 0.9745], ["Lu", 0.6965, 0.6516, 0.0779], ["Lu", 0.2131, 0.2935, 0.9547], ["Lu", 0.4219, 0.7847, 0.9105], ["O", 0.234, 0.1082, 0.928], ["O", 0.0287, 0.2146, 0.3863], ["Lu", 0.2196, 0.4438, 0.3721], ["Lu", 0.7911, 0.1357, 0.0047], ["O", 0.754, 0.2676, 0.6626], ["O", 0.3342, 0.7377, 0.0781], ["O", 0.4559, 0.6637, 0.7659], ["O", 0.8069, 0.5565, 0.88], ["Lu", 0.731, 0.3706, 0.2638], ["O", 0.5664, 0.7127, 0.515], ["Lu", 0.398, 0.6713, 0.2516], ["Lu", 0.4026, 0.6325, 0.5735], ["O", 0.024, 0.8512, 0.7781], ["O", 0.8011, 0.0, 0.5346], ["O", 0.0944, 0.3131, 0.099], ["Lu", 0.6251, 0.3903, 0.5407], ["O", 0.2717, 0.8794, 0.8115], ["Lu", 0.9393, 0.4, 0.0346], ["O", 0.7462, 0.5215, 0.6316], ["Lu", 0.6983, 0.8893, 0.8943], ["O", 0.0229, 0.623, 0.6873], ["O", 0.2847, 0.5271, 0.2046], ["Lu", 0.0184, 0.1645, 0.2043], ["O", 0.6051, 0.1858, 0.9249], ["O", 0.8154, 0.7384, 0.491], ["O", 0.4525, 0.4471, 0.6105], ["O", 0.9645, 0.0547, 0.0092], ["Lu", 0.6231, 0.1454, 0.7352], ["O", 0.7135, 0.9697, 0.075], ["O", 0.5823, 0.4428, 0.8203], ["O", 0.511, 0.9419, 0.8545], ["Zr", 0.1714, 0.7463, 0.7238], ["Lu", 0.8871, 0.8848, 0.385], ["O", 0.0629, 0.5792, 0.3939], ["Zr", 0.9475, 0.6143, 0.2456], ["O", 0.3676, 0.2414, 0.069], ["Lu", 0.3677, 0.1493, 0.2402], ["O", 0.2919, 0.0881, 0.5526], ["O", 0.7819, 0.0424, 0.8108], ["Lu", 0.1655, 0.7513, 0.4183], ["O", 0.2639, 0.3419, 0.7683], ["O", 0.6008, 0.4843, 0.3701], ["Lu", 0.1094, 0.9776, 0.904], ["O", 0.5554, 0.5225, 0.0734], ["O", 0.4153, 0.9846, 0.108], ["O", 0.2013, 0.3649, 0.5434], ["O", 0.7354, 0.7988, 0.7233], ["O", 0.8362, 0.5266, 0.3645], ["O", 0.1604, 0.6701, 0.8829], ["Lu", 0.1292, 0.0705, 0.4664], ["O", 0.2805, 0.7946, 0.5844], ["O", 0.8569, 0.2566, 0.1507], ["O", 0.349, 0.3177, 0.3161], ["O", 0.5648, 0.9852, 0.6049], ["O", 0.5751, 0.7321, 0.2193], ["Lu", 0.6406, 0.3708, 0.983], ["Lu", 0.6373, 0.1001, 0.4485], ["Lu", 0.9619, 0.6707, 0.8844], ["Lu", 0.9116, 0.976, 0.6828], ["O", 0.9163, 0.0108, 0.2547], ["O", 0.0143, 0.1157, 0.6224], ["Lu", 0.4266, 0.4023, 0.1518], ["Lu", 0.8436, 0.4018, 0.7619], ["O", 0.2508, 0.5749, 0.6871], ["Lu", 0.926, 0.8867, 0.1127], ["O", 0.8071, 0.5019, 0.136], ["Lu", 0.4304, 0.0995, 0.9473], ["O", 0.5224, 0.0752, 0.3099], ["O", 0.0317, 0.7784, 0.27], ["Lu", 0.2481, 0.905, 0.1586], ["Zr", 0.1286, 0.4417, 0.69], ["O", 0.9641, 0.4001, 0.6065], ["Lu", 0.2091, 0.5955, 0.0457], ["O", 0.0345, 0.4093, 0.8516], ["O", 0.8426, 0.781, 0.9767], ["O", 0.6034, 0.73, 0.9355], ["O", 0.5944, 0.3033, 0.1568], ["O", 0.7421, 0.2597, 0.4188], ["O", 0.8144, 0.7364, 0.2272], ["Lu", 0.382, 0.9749, 0.674], ["O", 0.678, 0.9008, 0.3773], ["O", 0.1964, 0.0637, 0.2625], ["O", 0.5404, 0.2208, 0.5593], ["Lu", 0.5852, 0.9291, 0.209], ["Lu", 0.6535, 0.6197, 0.7757], ["Lu", 0.908, 0.5766, 0.5369], ["O", 0.3011, 0.8177, 0.3103], ["O", 0.3097, 0.6048, 0.4169], ["Zr", 0.6729, 0.8483, 0.5617], ["O", 0.1043, 0.8641, 0.0465], ["O", 0.0189, 0.583, 0.0753], ["Lu", 0.3572, 0.2613, 0.6095]]}, "structure_after_r2scan": {"lattice_angstrom": [[11.147, 0.047, 0.287], [0.047, 11.232, 0.173], [0.287, 0.173, 11.591]], "sites_fractional": [["O", 0.4224, 0.1318, 0.7596], ["Lu", 0.3896, 0.481, 0.8088], ["Lu", 0.9085, 0.2514, 0.5172], ["Lu", 0.687, 0.6604, 0.3705], ["O", 0.805, 0.303, 0.925], ["O", 0.072, 0.9183, 0.476], ["O", 0.2809, 0.482, 0.9695], ["Lu", 0.6841, 0.6473, 0.0874], ["Lu", 0.2009, 0.2812, 0.946], ["Lu", 0.4298, 0.7774, 0.906], ["O", 0.2287, 0.0859, 0.9516], ["O", 0.035, 0.2306, 0.3778], ["Lu", 0.2219, 0.4552, 0.3798], ["Lu", 0.7977, 0.1273, 0.006], ["O", 0.7587, 0.26, 0.6615], ["O", 0.3345, 0.7542, 0.0681], ["O", 0.4578, 0.6614, 0.7627], ["O", 0.8141, 0.5482, 0.8624], ["Lu", 0.703, 0.3613, 0.2615], ["O", 0.5844, 0.709, 0.5347], ["Lu", 0.3995, 0.671, 0.2311], ["Lu", 0.4126, 0.6263, 0.5703], ["O", 0.0324, 0.8654, 0.7572], ["O", 0.8136, 0.9971, 0.5386], ["O", 0.0778, 0.3013, 0.083], ["Lu", 0.6341, 0.387, 0.5442], ["O", 0.2786, 0.8651, 0.8068], ["Lu", 0.9252, 0.4019, 0.0304], ["O", 0.7472, 0.5125, 0.6347], ["Lu", 0.7028, 0.885, 0.9012], ["O", 0.0305, 0.6295, 0.6672], ["O", 0.2475, 0.5512, 0.2041], ["Lu", 0.0189, 0.1707, 0.2103], ["O", 0.606, 0.1762, 0.9284], ["O", 0.8308, 0.7402, 0.4825], ["O", 0.4632, 0.4437, 0.6242], ["O", 0.9579, 0.0277, 0.9866], ["Lu", 0.6263, 0.137, 0.7411], ["O", 0.7148, 0.9607, 0.0772], ["O", 0.5698, 0.4485, 0.8517], ["O", 0.5185, 0.9375, 0.8634], ["Zr", 0.176, 0.7412, 0.7196], ["Lu", 0.9064, 0.8996, 0.3892], ["O", 0.072, 0.5857, 0.4101], ["Zr", 0.9636, 0.6184, 0.2645], ["O", 0.3673, 0.2557, 0.0374], ["Lu", 0.4015, 0.1709, 0.2241], ["O", 0.3028, 0.0893, 0.557], ["O", 0.7814, 0.038, 0.8082], ["Lu", 0.1785, 0.7606, 0.4186], ["O", 0.2653, 0.3377, 0.7703], ["O", 0.609, 0.4856, 0.383], ["Lu", 0.1161, 0.9496, 0.9089], ["O", 0.5106, 0.55, 0.1117], ["O", 0.4303, 0.0018, 0.1205], ["O", 0.215, 0.3662, 0.5479], ["O", 0.7615, 0.7858, 0.7302], ["O", 0.8444, 0.5216, 0.3651], ["O", 0.1139, 0.6765, 0.8784], ["Lu", 0.151, 0.0907, 0.4562], ["O", 0.2878, 0.7913, 0.5799], ["O", 0.8439, 0.2482, 0.1487], ["O", 0.323, 0.3278, 0.2899], ["O", 0.576, 0.976, 0.6159], ["O", 0.5789, 0.7408, 0.2324], ["Lu", 0.628, 0.3558, 0.9968], ["Lu", 0.6426, 0.0951, 0.4571], ["Lu", 0.9273, 0.6956, 0.8338], ["Lu", 0.922, 0.9982, 0.6816], ["O", 0.9177, 0.0093, 0.241], ["O", 0.023, 0.1341, 0.6067], ["Lu", 0.3747, 0.4223, 0.1276], ["Lu", 0.8468, 0.3887, 0.7633], ["O", 0.2554, 0.573, 0.6949], ["Lu", 0.9196, 0.8736, 0.1135], ["O", 0.7511, 0.4705, 0.1059], ["Lu", 0.4292, 0.0937, 0.9483], ["O", 0.5337, 0.0849, 0.3197], ["O", 0.0331, 0.7831, 0.2837], ["Lu", 0.2528, 0.9253, 0.1586], ["Zr", 0.1298, 0.4391, 0.6899], ["O", 0.9715, 0.4011, 0.6061], ["Lu", 0.1793, 0.634, 0.0436], ["O", 0.0317, 0.3888, 0.8404], ["O", 0.8417, 0.7736, 0.9779], ["O", 0.6092, 0.7169, 0.9336], ["O", 0.5541, 0.3012, 0.1687], ["O", 0.7442, 0.2572, 0.4173], ["O", 0.817, 0.7197, 0.2195], ["Lu", 0.3865, 0.9688, 0.6705], ["O", 0.6857, 0.9012, 0.3885], ["O", 0.2054, 0.0809, 0.2593], ["O", 0.5463, 0.2165, 0.5681], ["Lu", 0.5915, 0.9335, 0.2231], ["Lu", 0.6511, 0.6087, 0.7761], ["Lu", 0.9122, 0.5741, 0.5365], ["O", 0.3065, 0.8262, 0.299], ["O", 0.3297, 0.6068, 0.4119], ["Zr", 0.6932, 0.842, 0.5713], ["O", 0.1092, 0.8456, 0.0604], ["O", 0.0069, 0.5613, 0.1078], ["Lu", 0.3635, 0.2585, 0.6213]]}, "run_times": ["r²SCAN and HSE06 on the channel's crystal in our DFT code (4 atoms): 11 s on 16 vCPUs (Intel Xeon).", "melt, quench and vibrations of the glass with PET-MAD, 6 runs (102 atoms): 1,187 to 1,775 s each on 4 vCPUs (AMD EPYC, Intel Xeon).", "r²SCAN relaxation of the glass in our DFT code, 6 runs (102 atoms): 189 to 896 s each on 16 vCPUs (AMD EPYC).", "levels of the glass in our DFT code, once with HSE06 and twice with dielectric-dependent PBE0, 6 runs (102 atoms): 499 to 1,055 s each on 16 vCPUs (AMD EPYC, Intel Xeon).", "melt and quench of the insulator on the channel with PET-MAD, 10 runs (279 atoms): 718 to 1,921 s each on 16 vCPUs (AMD EPYC, Intel Xeon).", "r²SCAN relaxation of the stack in our DFT code, 10 runs (369 atoms): 436 to 735 s each on 16 vCPUs (AMD EPYC, Intel Xeon)."]}